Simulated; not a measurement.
{"step": "Co(iPr-dad)* → Co(CH3CH(CH3)NCHCNCH(CH3)CH3)* + H*", "abbreviations": {"iPr-dad": "1,4-diisopropyl-1,4-diazabutadiene, C8H16N2"}, "face": "CoSi₂(110)", "about": "Part of a network of reactions for the thermal atomic layer deposition of CoSi2 on itself. The slab was cut from the crystal at rev-vdW-DF2's lattice (a = 5.349 Å), and is 7.6 Å thick, with its lowest 60% of atoms held and Co and Si outermost. In rev-vdW-DF2 its surface energy is 16% above that of the lowest face that was tried, (111), at chemical potentials midway between those of the film's equilibria with its two neighbouring solids. In rev-vdW-DF2's tests of this slab with Cl, CO and an adatom, a finer k-mesh than the energies' moved an energy of adsorption by up to 0.03 eV (1.8%), a wider cell (where the site was the same) by 0.02 eV (1.3%), and more held layers by 0.03 eV (1.8%), where the percentages are of those energies' mean size.", "method": "Plane-wave PAW DFT in our DFT code. rev-vdW-DF2 made the structures and vibrations, from starts that learned potentials proposed, and r²SCAN+rVV10, optB88-vdW and RPBE are single points on those structures. optB88-vdW is close kin to rev-vdW-DF2, so their agreement shows little, and RPBE has no dispersion, so it binds large fragments too weakly. A star marks what is adsorbed. Each fragment is alone in its cell on a clean face, where a film that grows is crowded and rough. Energies are electronic, with no zero-point energy unless they say so. The slab is Co40Si80, with its lowest 72 atoms held, in a cell of 1.62 nm² by 25 Å, with a dipole correction. Its k-mesh is 2×2 shifted for structures and 2×2 shifted for energies, which are extrapolated from a Gaussian smearing of 0.2 eV. Each energy had a search for lower electronic states. rev-vdW-DF2's also tested for a magnet, and the other methods have spin only where it found one. Wavenumbers are with the slab held still, so by the reduced mass the stretch of a bond to one of its atoms is too low, by up to about half where that atom is much the lighter. Reactants and products are each at their lowest found, and apart, from runs that aren't among those timed here. Atoms count as bonded within 1.22 times the sum of their covalent radii plus 0.1 Å, and hollows of different stacking aren't told apart.", "search": "The learned potential PET-MAD began 18 scans and 40 guesses with the bonds half made, and refined the lowest, which it also tried at 24 other places. Another learned potential climbed from 32 copies of the lowest tops. A second search began from a low pose of Co(iPr-dad)* that DFT had relaxed, and DFT also tried pulling that apart. DFT tried 4 of the lowest paths, and a lower one may exist. Moves between sites and conformers are taken to be faster than the step. One calculator jumped between all these structures, which is the likely cause of any warning on its trajectory's energy.", "known_errors": ["Against 15 barriers of small molecules on Ru, Rh, Ir and NiAl, derived from measurements (three are those of functionals that match molecular beams, one of them RPBE), the mean absolute error was 0.41 eV (46% of the mean size) in rev-vdW-DF2, 0.50 (55%) in r²SCAN+rVV10, 0.35 (39%) in optB88-vdW and 0.16 (18%) in RPBE. On average rev-vdW-DF2 put the 7 from the gas 0.56 eV (77%) too low, the 5 splittings on the surface 0.29 eV (31%) too low and the 3 recombinations 0.28 eV (22%) too high. In rev-vdW-DF2, 29 differences between them of over 0.2 eV (0.87 on average) were 58% off, and 86% had the right sign. So rev-vdW-DF2 missed our pass mark (0.2 eV and 25%, with differences under 50% off and 85% right in sign). RPBE met it. Trends between faces are barely tested. No measured case had a halogen, a precursor or a large ligand, or was on Mo or a silicide.", "In all 26 whole reactions that were checked against tabulated enthalpies (of metal halides, carbonyls and RuO₄), all four methods put the way from the gaseous precursor to the film too far uphill, by a mean 1.6 to 1.9 eV a molecule (47% to 57% of the mean size). Their spread doesn't show this error, and how it's shared among the steps is unknown.", "A random 162 steps were searched again on PET-MAD alone, about three times as hard and from another seed. In rev-vdW-DF2 its top was over 0.1 eV lower (about 14% of a typical barrier) in 24, and that much higher in 11. Only 10 of the lower ones were converged saddles that lead to the products, and those were at most 0.5 eV lower.", "As a test of the program alone, VASP made r²SCAN+rVV10 single points on the same structures for 1099 steps of smaller fragments without spin. Its barriers differed from our DFT code's by a mean 0.004 eV (0.6% of their mean size), and by at most 0.03."], "outcome": "The top is a saddle that was converged on DFT's forces, with a negative curvature along its mode. DFT relaxations from its two sides gave the structures before and after it. Those could stop at 0.05 eV/Å, so either may be a shelf and no true minimum.", "top_above_the_reactants_eV": {"rev-vdW-DF2": 0.81, "r²SCAN+rVV10": 0.89, "optB88-vdW": 0.88, "RPBE": 0.67, "range": "0.22 eV, 27% of their mean size (0.08 eV without RPBE)"}, "reaction_energy_eV": {"rev-vdW-DF2": 0.25, "r²SCAN+rVV10": 0.25, "optB88-vdW": 0.28, "RPBE": 0.06, "range": "0.22 eV, 105% of their mean size (0.03 eV without RPBE)", "signs": "agree"}, "rates": {"about": "By transition-state theory, at kT/h over the highest in free energy of the top and the two sides, with no tunnelling, diffusion or count of equivalent paths. Where two fragments meet, a constant is per site, and is to be multiplied by both coverages. The adsorbate's atoms vibrate harmonically on a rigid slab, with imaginary modes and those under 50 cm⁻¹ raised to that, which understates the entropy of what is loosely bound.", "°C": [200, 300, 400], "forward": {"rev-vdW-DF2_zero_point_change_to_the_top_eV": -0.16, "rev-vdW-DF2_prefactor_over_the_top_at_300_°C_per_s": "4.6e+13", "log10_rate_constant_per_s": {"rev-vdW-DF2": [6.6, 8.0, 8.9], "r²SCAN+rVV10": [5.8, 7.3, 8.3], "optB88-vdW": [5.9, 7.3, 8.4], "RPBE": [8.2, 9.2, 10.0], "range": [2.4, 1.9, 1.7], "range_without_RPBE": [0.8, 0.7, 0.6]}}, "backward": {"rev-vdW-DF2_zero_point_change_to_the_top_eV": -0.02, "rev-vdW-DF2_prefactor_over_the_top_at_300_°C_per_s": "8.2e+12", "log10_rate_constant_per_s": {"rev-vdW-DF2": [7.1, 8.1, 8.9], "r²SCAN+rVV10": [6.2, 7.4, 8.3], "optB88-vdW": [6.7, 7.8, 8.6], "RPBE": [6.6, 7.8, 8.6], "range": [0.9, 0.7, 0.6], "range_without_RPBE": [0.9, 0.7, 0.6]}}}, "in_rev-vdW-DF2": {"apart": {"Co(iPr-dad)*": "Co to 4 Co and 6 Si; N to 1 Co; C to 1 Si; N to 1 Si", "Co(CH3CH(CH3)NCHCNCH(CH3)CH3)*": "Co to 4 Co and 6 Si; N to 1 Si; C to 1 Si; N to 1 Co", "H*": "H to 1 Co and 1 Si"}, "along_the_path": {"before": {"eV_against_the_top_on_the_structures_mesh": -0.1, "parting_C15–H16_Å": 1.21, "bonded": "Co to 4 Co and 6 Si; N to 1 Co; C to 1 Si; N to 1 Si"}, "top": {"eV_against_the_top_on_the_structures_mesh": 0.0, "parting_C15–H16_Å": 1.55, "bonded": "Co to 4 Co and 6 Si; N to 1 Co; C to 1 Si; N to 1 Si"}, "after": {"eV_against_the_top_on_the_structures_mesh": -0.31, "parting_C15–H16_Å": 2.53, "bonded": "Co to 4 Co and 6 Si; N to 1 Co; C to 1 Si; H to 1 Si; N to 1 Si"}}, "at_the_top": {"bonds_to_the_slab_Å": {"Co1–Si(s)": [2.32, 2.34, 2.37, 2.44, 2.47, 2.66], "Co1–Co(s)": [2.56, 2.67, 2.68, 2.73], "N12–Co(s)": [1.98], "C15–Si(s)": [2.01], "N17–Si(s)": [1.78]}, "own_bonds_Å": {"C2–C6": 1.53, "C6–C8": 1.53, "C6–N12": 1.48, "N12–C13": 1.31, "Co1–C15": 2.08, "C13–C15": 1.46, "Co1–H16": 1.52, "C15–N17": 1.4, "N17–C18": 1.47, "C18–C20": 1.53, "C18–C24": 1.53}, "bader_charge_e": -1.42, "bader_charges_e": {"Co1": -0.1, "C2": 0.02, "C6": 0.33, "C8": 0.02, "N12": -1.1, "C13": 0.57, "C15": -0.21, "N17": -1.38, "C18": 0.36, "C20": 0.02, "C24": 0.02}, "work_function_eV": {"clean": 5.1, "with_it": 4.23}, "d_band_centre_of_the_bonded_atoms_when_clean_eV": -1.3, "largest_move_of_a_slab_atom_Å": 0.27, "wavenumbers_cm-1": "678i 44 51 63 89 96 110 131 163 170 191 197 200 216 221 239 256 265 307 328 364 392 401 448 469 490 535 604 693 740 821 830 855 898 900 905 920 925 963 1077 1092 1104 1110 1123 1151 1161 1221 1277 1294 1307 1341 1347 1347 1358 1366 1370 1427 1429 1431 1432 1443 1446 1450 1451 1490 1849 2870 2934 2937 2938 2943 2946 3000 3004 3005 3008 3011 3013 3014 3017 3048", "structure_Å": "Co1 0.00 0.00 0.01; C2 -1.93 2.86 3.76; H3 -2.43 3.61 4.39; H4 -1.31 2.22 4.41; H5 -1.27 3.38 3.05; C6 -2.98 2.02 3.02; H7 -3.58 2.69 2.39; C8 -3.93 1.29 3.97; H9 -4.53 2.03 4.52; H10 -3.40 0.69 4.72; H11 -4.62 0.64 3.41; N12 -2.30 1.11 2.07; C13 -1.78 -0.02 2.51; H14 -1.91 -0.32 3.55; C15 -1.09 -0.86 1.55; H16 0.16 0.05 1.52; N17 -0.63 -2.18 1.69; C18 -0.56 -2.96 2.93; H19 -0.11 -3.92 2.62; C20 0.38 -2.31 3.95; H21 1.37 -2.15 3.51; H22 0.00 -1.34 4.30; H23 0.49 -2.96 4.83; C24 -1.95 -3.28 3.50; H25 -1.85 -3.97 4.36; H26 -2.48 -2.38 3.86; H27 -2.57 -3.76 2.74; Co(s) -1.09 -1.67 -1.78; Co(s) 1.02 1.39 -1.88; Si(s) 1.11 -0.93 -1.95; Si(s) -1.22 0.70 -1.90; Co(s) -2.23 1.48 0.13; Co(s) 2.13 -1.70 -0.08; Si(s) -2.32 -0.86 -0.04; Si(s) -0.07 2.32 -0.03; Si(s) 0.02 -2.66 0.10; Si(s) 2.26 0.60 -0.03"}}, "notes": ["Whatever has over nine atoms other than H is in a wider cell than the rest. Each energy is taken against its own cell's clean slab."], "run_times": ["a search for a fragment's poses with the learned potential PET-MAD (147 atoms): 2,204 s on 16 vCPUs (Intel Xeon).", "a search for a step's saddles with the learned potential PET-MAD, 2 runs (147 atoms): 2,094 to 2,849 s each on 16 vCPUs (Intel Xeon).", "rev-vdW-DF2 search for a saddle and its ends in our DFT code, with the learned potential PET-MAD choosing the steps, 4 runs (147 atoms): 859 to 5,221 s each on 16 vCPUs (AMD EPYC, Intel Xeon).", "rev-vdW-DF2 relaxation of a slab in our DFT code (120 atoms): 55 s on 16 vCPUs (AMD EPYC).", "rev-vdW-DF2 single point on a slab in our DFT code, with a search for lower electronic states, 3 runs (120 to 147 atoms): 35 to 628 s each on 16 vCPUs (AMD EPYC).", "r²SCAN+rVV10 single point on a slab in our DFT code, with a search for lower electronic states, 2 runs (120 to 147 atoms): 339 to 352 s each on 16 vCPUs (Intel Xeon).", "optB88-vdW single point on a slab in our DFT code, with a search for lower electronic states, 2 runs (120 to 147 atoms): 44 to 47 s each on 16 vCPUs (AMD EPYC).", "RPBE single point on a slab in our DFT code, with a search for lower electronic states, 2 runs (120 to 147 atoms): 45 to 92 s each on 16 vCPUs (Intel Xeon).", "searches for saddles and their ends with a learned potential, and not DFT (147 atoms): 34 s on one shared H100.", "rev-vdW-DF2 force constants of an adsorbate by finite differences in our DFT code, 5 runs (147 atoms): 799 to 1,451 s each on 16 vCPUs (AMD EPYC, Intel Xeon)."]}